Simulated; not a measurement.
{"reaction": "[In(H₂O)₆]³⁺ + I⁻ ⇌ [InI(H₂O)₅]²⁺ + H₂O", "what": "Binding of I⁻, to give In(III) with 1 × iodide, at a net charge of +2", "ligand": {"name": "iodide", "as_a_neutral_molecule": "HI", "SMILES_without_its_movable_protons,_and_with_its_donors_numbered": "[I-:1]"}, "about": "An equilibrium in water at 25 °C and infinite dilution, of the sort that decides what wet etches, cleans and polishes dissolve and keep in solution. A complex here has one central atom, and is given in its lowest form found, with whatever number of bound waters that has. Ions and ligands are crossed to fill series, so many of these species would really precipitate, polymerise or react further, or form too slowly to be seen, and none of that is considered.", "series": ["Binding of I⁻, to give M(III) with 1 × iodide, at a net charge of +2", "Binding of L, with a charge of −1, to give In(III) with 1 × L, at a net charge of +2", "Binding of I⁻, to give In(III) with n × iodide, at a net charge of +3 − n"], "method": {"solvent": "There are two models of the water, both inside a continuum. The fuller one gives each solute 12 explicit outer waters, beyond any that are bound to its centre. The other has no outer waters. The continuum has no hydrogen bonds, and hydrates small or highly charged ions too weakly, so without outer waters a reaction that neutralises charge is often too favourable by many powers of ten.", "structures": "The learned potential OrbMol-v2, with a cheap continuum and corrections from DFT, searched the number of bound waters, the donors, the protons' places, the shape and the conformation. The lowest forms were then relaxed in B3LYP-D4 by PySCF, in C-PCM water with SMD's radii, with def2-SVP on H to F, def2-TZVP on heavier atoms (less the main groups' f functions), and diffuse functions on N, chalcogens and halogens. They were ranked by their free energy in ωB97M-V, the main method, less 8 kJ/mol for each bound water, which is our estimate of its gain from outer waters. The lowest was given outer waters, as were any close second and any likely form with one or two more bound waters, which may last only among outer ones. The lowest of those was then taken, by that method and the potential's vibrations, or by DFT's own where those were in doubt. It's used in every method. The model with no outer waters uses the form from which that cluster was begun, which needn't be its own lowest. Except under its clusters, a species is described below as it is with no outer waters.", "outer_waters": "The learned potential searched about 250 arrangements of the outer waters on that form, and B3LYP-D4 relaxed the whole of the likeliest cluster in which the solute keeps its protons and ligands. Its vibrations are from one-sided differences of DFT's forces, less the potential's estimate of their anharmonic error. A solute X has the chemical potential of X(H₂O)₁₂, less that of (H₂O)₁₂ at a twelfth of the liquid's concentration. One minimum so stands for the liquid's many arrangements. Bound waters may come off as it relaxes, which leaves more than 12 outer ones, and those further ones are subtracted at water's own chemical potential. The solute's conformation isn't searched again among the waters, so it may keep an inner hydrogen bond that they would really open. A free ligand, or an ion with only water's ligands, usually has the mean of two or three independent searches. Any CCSD(T) value with outer waters is ωB97M-V's, plus what CCSD(T) changes in the reaction without them, in which each proton is for this counted as H₃O⁺ less H₂O. There is none if a species has another form among the waters.", "free_energies": "All methods share the terms for nuclear motion: a rigid rotor with B3LYP-D4's unscaled harmonic vibrations, from differences of its forces, with Grimme's free-rotor entropy for modes under about 100 cm⁻¹. Small imaginary wavenumbers, which waters' nearly free turns often give, count as real. The terms include the spin's multiplicity and the symmetry number, which for a complex and its clusters is that of its donors on the nearest ideal polyhedron, halved if it's chiral and its ligand isn't. A linear complex has the whole molecule's, if that is larger. Other forms, conformers and orbital degeneracy aren't counted. Solutes are at 1 mol/L, and water is the pure liquid.", "energies": "Final energies are single points by PySCF, in the def2-TZVPD basis with density fitting, in SMD's continuum of water at 25 °C, with SMD18's radii for Br and I and at least 2 Å for each metal. Elements past Kr have def2's scalar-relativistic core potentials, and there is no other relativity, no spin–orbit coupling and no counterpoise correction. The second continuum is C-PCM, with 1.2 times the van der Waals radii (1.32 Å for H, and at least 2.4 Å for metals) and no surface tensions. The values in a vacuum are on the same structures. There most ions with two or more negative charges don't bind their last electrons, which only the basis holds in. CCSD(T) is a composite estimate of its basis limit in a vacuum, with ωB97M-V's solvation energy added: Hartree–Fock in quadruple zeta, MP2's correlation extrapolated from triple and quadruple zeta (both by PySCF), and Psi4's DLPNO-CCSD(T) less its local MP2 in triple zeta, with its normal cut-offs, but for a tight one on pairs and looser ones on triples. The bases are jun-cc-pV(n+d)Z for H, B to F and Al to Cl, cc-pwCVnZ for the d block, and aug-cc-pwCVnZ less its highest diffuse shell for the heavier p block, with core potentials from Cu on. The d block's outer cores and the heavier p block's d shells are correlated, and other cores are frozen. On 14 small reactions of ours, the local approximation was 0.014 eV (0.6% of their mean size) from canonical CCSD(T) on average, and at most 0.04 eV (3%), and bound every complex a little too weakly.", "water": "With outer waters, a water molecule's chemical potential is the step from (H₂O)₁₂ to (H₂O)₁₃, by the means of about 16 searches of each. Without them, it's that of one molecule in the continuum, at 55.34 mol/L.", "properties": "Charges, spins and Wiberg's bond orders are of ωB97M-V's orbitals in SMD, in intrinsic atomic orbitals that are built on the free atoms' Hartree–Fock orbitals. The frontier levels are that calculation's too, where the lowest empty one is often a diffuse state, and the dipole is about the centre of mass.", "tests": "Of 464 species that were searched again with twice the starts, 13 came out over 14 kJ/mol lower with outer waters, which is 2.5 powers of ten in a constant, and 13 as much higher. The largest fall was 25 kJ/mol. Of 925 searches of outer waters on ions that had several, 1 ended over 25 kJ/mol above their middle one, or the lower of two. Such a stray is left out, but wouldn't be noticed in a complex with a ligand, which nearly always has only one. In 189 reactions with no outer waters, ωB97M-V/def2-QZVPPD was 2.9 kJ/mol from the main method on average (4.2% of their free energies' mean size). In 189 reactions with no outer waters, ωB97M-V by Psi4 was 0.9 kJ/mol from the main method on average (1.3% of their free energies' mean size).", "runs": "The runs below include those on rival forms, whose warnings needn't apply to the forms that are used."}, "results": [{"model": "with 12 outer waters", "equation": "[In(H₂O)₆]³⁺ + I⁻ ⇌ [InI(H₂O)₅]²⁺ + H₂O", "known_error": "Against 553 binding constants that were measured, or follow from measured constants, ωB97M-V's values with 12 outer waters were 2.5 powers of ten off on average (50% of their mean size), with a mean error of +1.8. The other methods' average misses were: PBE0-D3(BJ) 3.3, r²SCAN-D4 2.9, CCSD(T) 2.5 (on 131). Between like-charged cases that differ only in the ion or the ligand, the 2741 changes were off by 67% of their measured mean size, and 92% of the 1754 of a power of ten or more had the right sign. Within one oxidation state, the 2708 changes were off by 67% of their measured mean size, and 92% of the 1736 of a power of ten or more had the right sign. The check of ωB97M-V, whose marks were 2 powers of ten, 50% and 85%, was missed. For the 270 with a ligand that we class, like this one, as binding by one donor, the mean error was +0.3, with a standard deviation of 1.9. For the 51 with this case's charges, the mean error was +0.3, with a standard deviation of 2.1. For the 17 with this ion, the mean error was +0.4, with a standard deviation of 2.4. For the 4 with this ligand, the mean error was −0.8.", "scatter": "Independent searches of one solute's outer waters scatter by about 6 kJ/mol, which here is a standard deviation of about 1.4 in the value.", "log₁₀ K of binding": {"ωB97M-V": 2.4, "PBE0-D3(BJ)": 2.3, "r²SCAN-D4": 2.2, "CCSD(T)": 3.8}, "agreement": "The 4 methods agree in sign, and span 1.6, or 67% of ωB97M-V's value. They share the structures and the model of the water, whose errors aren't in that spread."}, {"model": "with no outer waters", "equation": "[In(H₂O)₆]³⁺ + I⁻ ⇌ [InI(H₂O)₅]²⁺ + H₂O", "known_error": "Against 553 binding constants that were measured, or follow from measured constants, ωB97M-V's values with no outer waters were 9.3 powers of ten off on average (185% of their mean size), with a mean error of +9.3. The other methods' average misses were: PBE0-D3(BJ) 10.0, r²SCAN-D4 10.1, LC-ωPBE-D3(BJ) 10.4, CCSD(T) 9.1 (on 188). Between like-charged cases that differ only in the ion or the ligand, the 2741 changes were off by 121% of their measured mean size, and 93% of the 1754 of a power of ten or more had the right sign. Within one oxidation state, the 2708 changes were off by 120% of their measured mean size, and 93% of the 1736 of a power of ten or more had the right sign. The check of ωB97M-V, whose marks were 2 powers of ten, 50% and 85%, was missed. For the 270 with a ligand that we class, like this one, as binding by one donor, the mean error was +6.9, with a standard deviation of 5.1. For the 51 with this case's charges, the mean error was +10.5, with a standard deviation of 5.4. For the 17 with this ion, the mean error was +11.2, with a standard deviation of 5.1. For the 4 with this ligand, the mean error was +4.8.", "log₁₀ K of binding": {"ωB97M-V": 8.4, "PBE0-D3(BJ)": 9.7, "r²SCAN-D4": 9.1, "LC-ωPBE-D3(BJ)": 8.7, "CCSD(T)": 9.7}, "agreement": "The 5 methods agree in sign, and span 1.3, or 15% of ωB97M-V's value. They share the structures and the model of the water, whose errors aren't in that spread.", "in_another_continuum": {"ωB97M-V in C-PCM": 11.9}}], "free_energy's_parts_kJ_per_mol": {"ωB97M-V energy in a vacuum": -1209.4, "ωB97M-V SMD solvation": 1167.5, "B3LYP-D4 nuclear motion, with spin and symmetry": -5.8, "total with no outer waters": -47.8, "ωB97M-V change to the model with outer waters": 34.1, "total with 12 outer waters": -13.7}, "species": [{"species": "[In(H₂O)₆]³⁺", "spin": "singlet", "coordination_number": 6, "shape": "octahedral", "bonds_to_the_centre": [{"donor": "H₂O", "B3LYP-D4_lengths_Å": [2.191, 2.192, 2.193, 2.193, 2.197, 2.199], "ωB97M-V_bond_orders": [0.33, 0.33, 0.33, 0.33, 0.33, 0.33]}], "ωB97M-V_charges_e": {"In": 1.79, "H₂O, on average": 0.2}, "most_positive_proton": {"on": "O", "ωB97M-V_charge_e": 0.451, "B3LYP-D4_bond_length_Å": 0.974}, "ωB97M-V_levels_eV": {"highest filled": -13.05, "lowest empty": -0.287}, "ωB97M-V_dipole_D": 6.04, "ωB97M-V_SMD_solvation_energy_kJ_per_mol": -1974.4, "CCSD_T1_diagnostic": 0.0109, "B3LYP-D4_zero_point_energy_kJ_per_mol": 389.9, "symmetry_number": 24, "searched": {"relaxations by the learned potential": 264, "constitutions ranked by DFT": 9, "forms that DFT began to relax": 6}, "other_forms": [{"form": "[In(H₂O)₇]³⁺", "spin": "singlet", "shape": "capped trigonal prismatic", "donors": {"H₂O": 7}, "free_energy_above_it_with_no_outer_waters_kJ_per_mol": {"ωB97M-V": 15.3, "PBE0-D3(BJ)": 21.7, "r²SCAN-D4": 11.4, "LC-ωPBE-D3(BJ)": 23.9}}, {"form": "[In(H₂O)₈]³⁺", "spin": "singlet", "shape": "square antiprismatic", "donors": {"H₂O": 8}, "free_energy_above_it_with_no_outer_waters_kJ_per_mol": {"ωB97M-V": 23.5, "PBE0-D3(BJ)": 35.5, "r²SCAN-D4": 18.6, "LC-ωPBE-D3(BJ)": 40.1}}], "forms_compared_with_outer_waters": {"about": "Each is from its own search, and as DFT left it. Their free energies are by ωB97M-V and the learned potential's vibrations, and are unsure by about 10 kJ/mol. ", "forms": [{"form": "[In(H₂O)₆]³⁺", "spin": "singlet", "shape": "octahedral", "donors": {"H₂O": 6}, "free_energy_kJ_per_mol": 0}, {"form": "[In(H₂O)₈]³⁺", "spin": "singlet", "shape": "dodecahedral", "donors": {"H₂O": 8}}]}, "its_clusters_with_outer_waters": [{"hydrogen_bonds_given_to_the_outer_waters": 12, "hydrogen_bonds_taken_from_them": 3, "ωB97M-V_charge_on_them_e": 0.91, "B3LYP-D4_bonds_to_the_centre_Å": {"H₂O": [2.196, 2.199, 2.2, 2.203, 2.204, 2.215]}, "ωB97M-V_chemical_potential_less_that_with_no_outer_waters_kJ_per_mol": -68.6}, {"hydrogen_bonds_given_to_the_outer_waters": 12, "hydrogen_bonds_taken_from_them": 2, "ωB97M-V_charge_on_them_e": 0.98, "B3LYP-D4_bonds_to_the_centre_Å": {"H₂O": [2.168, 2.185, 2.198, 2.198, 2.219, 2.233]}, "ωB97M-V_chemical_potential_less_that_with_no_outer_waters_kJ_per_mol": -74.7}]}, {"species": "I⁻", "spin": "singlet", "ωB97M-V_most_negative_donor's_charge_e": -1.0, "ωB97M-V_levels_eV": {"highest filled": -8.031, "lowest empty": 1.075}, "ωB97M-V_dipole_D": 0.0, "ωB97M-V_SMD_solvation_energy_kJ_per_mol": -234.9, "CCSD_T1_diagnostic": 0.0065, "B3LYP-D4_zero_point_energy_kJ_per_mol": 0.0, "symmetry_number": 1, "its_clusters_with_outer_waters": [{"hydrogen_bonds_given_to_the_outer_waters": 0, "hydrogen_bonds_taken_from_them": 4, "ωB97M-V_charge_on_them_e": -0.2, "ωB97M-V_chemical_potential_less_that_with_no_outer_waters_kJ_per_mol": -5.4}, {"hydrogen_bonds_given_to_the_outer_waters": 0, "hydrogen_bonds_taken_from_them": 5, "ωB97M-V_charge_on_them_e": -0.24, "ωB97M-V_chemical_potential_less_that_with_no_outer_waters_kJ_per_mol": -13.8}, {"hydrogen_bonds_given_to_the_outer_waters": 0, "hydrogen_bonds_taken_from_them": 4, "ωB97M-V_charge_on_them_e": -0.22, "ωB97M-V_chemical_potential_less_that_with_no_outer_waters_kJ_per_mol": -7.8}]}, {"species": "[InI(H₂O)₅]²⁺", "spin": "singlet", "coordination_number": 6, "shape": "octahedral", "opposite_each_other": ["H₂O and H₂O", "H₂O and H₂O", "H₂O and I"], "bonds_to_the_centre": [{"donor": "I", "B3LYP-D4_lengths_Å": [2.739], "ωB97M-V_bond_orders": [0.93]}, {"donor": "H₂O", "B3LYP-D4_lengths_Å": [2.242, 2.242, 2.245, 2.254, 2.255], "ωB97M-V_bond_orders": [0.29, 0.29, 0.29, 0.29, 0.29]}], "ωB97M-V_charges_e": {"In": 1.43, "I": -0.34, "H₂O, on average": 0.18}, "most_positive_proton": {"on": "O", "ωB97M-V_charge_e": 0.445, "B3LYP-D4_bond_length_Å": 0.974}, "ωB97M-V_levels_eV": {"highest filled": -9.703, "lowest empty": -0.31}, "ωB97M-V_dipole_D": 24.53, "ωB97M-V_SMD_solvation_energy_kJ_per_mol": -1011.0, "CCSD_T1_diagnostic": 0.0111, "B3LYP-D4_zero_point_energy_kJ_per_mol": 327.4, "symmetry_number": 4, "searched": {"relaxations by the learned potential": 132, "constitutions ranked by DFT": 5, "forms that DFT began to relax": 6}, "other_forms": [{"form": "[InI(H₂O)₆]²⁺", "spin": "singlet", "shape": "pentagonal bipyramidal", "donors": {"I": 1, "H₂O": 6}, "free_energy_above_it_with_no_outer_waters_kJ_per_mol": {"ωB97M-V": 16.8, "PBE0-D3(BJ)": 22.2, "r²SCAN-D4": 14.6, "LC-ωPBE-D3(BJ)": 24.2}}], "B3LYP-D4_harmonic_wavenumbers_cm⁻¹": "25 58 72 77 92 98 106 111 130 132 141 165 170 175 226 291 296 338 344 367 456 476 491 501 543 623 646 674 690 752 1570 1580 1588 1591 1600 3715 3717 3718 3719 3723 3789 3791 3793 3793 3796", "B3LYP-D4_atoms_Å": "In 0.000 0.000 0.000; I 2.039 -1.405 -1.171; O -1.655 1.149 0.984; O 0.571 -0.430 2.138; O -1.539 -1.644 -0.080; O -0.923 0.836 -1.865; O 1.070 1.968 0.152; H -1.361 1.818 1.627; H -2.313 0.603 1.449; H 1.088 -1.236 2.310; H -0.182 -0.459 2.755; H -2.456 -1.367 0.097; H -1.364 -2.386 0.526; H -1.713 1.382 -1.701; H -1.191 0.173 -2.525; H 0.526 2.742 -0.081; H 1.435 2.155 1.035", "forms_compared_with_outer_waters": {"about": "Each is from its own search, and as DFT left it. Their free energies are by ωB97M-V and the learned potential's vibrations, and are unsure by about 10 kJ/mol. ", "forms": [{"form": "[InI(H₂O)₅]²⁺", "spin": "singlet", "shape": "octahedral", "donors": {"I": 1, "H₂O": 5}, "free_energy_kJ_per_mol": 0}, {"form": "[InI(H₂O)₆]²⁺", "spin": "singlet", "shape": "pentagonal bipyramidal", "donors": {"I": 1, "H₂O": 6}, "free_energy_kJ_per_mol": 12}]}, "its_clusters_with_outer_waters": [{"hydrogen_bonds_given_to_the_outer_waters": 10, "hydrogen_bonds_taken_from_them": 2, "ωB97M-V_charge_on_them_e": 0.8, "B3LYP-D4_bonds_to_the_centre_Å": {"I": [2.783], "H₂O": [2.229, 2.23, 2.235, 2.24, 2.241]}, "ωB97M-V_chemical_potential_less_that_with_no_outer_waters_kJ_per_mol": -55.6}], "the_first_cluster's_B3LYP-D4_atoms_Å": "In 0.000 0.000 0.000; I 1.844 -1.949 -0.739; O -1.469 1.593 0.525; O 0.579 0.020 2.165; O -1.664 -1.440 0.365; O -0.757 0.357 -2.073; O 1.357 1.731 -0.423; H -1.193 2.239 1.225; H -2.336 1.197 0.816; H 0.897 -0.857 2.529; H -0.149 0.316 2.780; H -2.449 -0.963 0.755; H -1.425 -2.187 0.992; H -0.740 1.331 -2.248; H -1.694 0.028 -2.178; H 0.871 2.385 -0.991; H 1.631 2.180 0.415; O -0.227 3.026 -2.184; H 0.156 3.429 -3.004; H -0.894 3.650 -1.860; O -3.119 -0.887 -2.140; H -2.808 -1.428 -1.392; H -3.913 -0.425 -1.789; O 1.910 2.474 2.114; H 2.774 2.683 2.501; H 1.706 1.545 2.354; O -5.372 0.334 -0.959; H -5.626 1.226 -1.246; H -6.187 -0.189 -1.012; O 0.911 4.016 -4.445; H 1.312 4.892 -4.330; H 0.285 4.129 -5.178; O -3.962 0.306 3.850; H -3.022 0.591 3.950; H -4.489 1.040 4.202; O 1.272 -2.326 3.196; H 2.130 -2.705 2.948; H 1.258 -2.290 4.187; O -1.279 0.991 3.882; H -0.902 0.978 4.775; H -1.155 1.916 3.557; O -0.949 -3.408 1.982; H -0.153 -3.085 2.469; H -1.608 -3.600 2.666; O -0.666 3.261 2.507; H -0.906 4.198 2.564; H 0.317 3.216 2.445; O -3.621 0.166 1.167; H -3.932 0.223 2.104; H -4.385 0.238 0.554; O 1.147 -2.198 5.908; H 0.250 -2.383 6.228; H 1.355 -1.318 6.262"}], "run_times": ["a search by a learned potential (OrbMol-v2, with a cheap continuum), with single points by B3LYP-D4 in C-PCM water in PySCF, 2 runs (3 to 25 atoms): 18 to 179 s each on 8 vCPUs (AMD EPYC).", "relaxation of the likeliest forms by B3LYP-D4 in C-PCM water, in PySCF, 3 runs (19 to 25 atoms): 99 to 680 s each on 8 vCPUs (AMD EPYC, Intel Xeon).", "a search by a learned potential (OrbMol-v2, with a cheap continuum), with single points and forces by B3LYP-D4 in C-PCM water in PySCF, 2 runs (20 to 25 atoms): 212 to 411 s each on 8 vCPUs (AMD EPYC).", "relaxation of the likeliest forms by B3LYP-D4 in C-PCM water, in PySCF (3 atoms): 17 s on 4 vCPUs (AMD EPYC).", "vibrations by B3LYP-D4 in C-PCM water, in PySCF (3 atoms): 5 s on 4 vCPUs (AMD EPYC).", "def2-TZVPD single points in PySCF, in four functionals in SMD water, and in ωB97M-V also in C-PCM and a vacuum, 10 runs (1 to 25 atoms): 9 to 590 s each on 4 vCPUs (AMD EPYC, Intel Xeon).", "vibrations by B3LYP-D4 in C-PCM water, in PySCF, 5 runs (17 to 25 atoms): 238 to 566 s each on 16 vCPUs (AMD EPYC, Intel Xeon).", "a search of outer waters by a learned potential (OrbMol-v2, with a cheap continuum), 9 runs (37 to 61 atoms): 407 to 1,057 s each on 32 vCPUs (AMD EPYC, Intel Xeon).", "relaxation with outer waters by B3LYP-D4 in C-PCM water, in PySCF, 9 runs (37 to 61 atoms): 264 to 1,539 s each on 16 vCPUs (AMD EPYC, Intel Xeon).", "def2-TZVPD single points in PySCF, in three functionals in SMD water, 3 runs (53 to 55 atoms): 1,052 to 1,727 s each on 16 vCPUs (AMD EPYC).", "def2-TZVPD single points in PySCF, in three functionals in SMD water, 3 runs (56 to 61 atoms): 607 to 1,000 s each on 32 vCPUs (AMD EPYC, Intel Xeon).", "vibrations with outer waters by B3LYP-D4 in C-PCM water, in PySCF, 9 runs (37 to 55 atoms): 628 to 2,218 s each on 32 vCPUs (AMD EPYC, Intel Xeon).", "single point by B3LYP-D4 in C-PCM water, in PySCF (1 atoms): 11 s on 4 vCPUs (Intel Xeon).", "def2-TZVPD single points in PySCF, in three functionals in SMD water, 3 runs (37 atoms): 615 to 781 s each on 8 vCPUs (AMD EPYC)."]}